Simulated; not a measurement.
{"step": "Al(C2H5)F* → Al(C2H5)* + F*", "face": "γ-TiAl(110)", "about": "Part of a network of reactions for the thermal atomic layer deposition of TiAl on itself. The slab was cut from the crystal at rev-vdW-DF2's lattice (a = 2.808, c = 4.064 Å), and is 8.4 Å thick, with its lowest 57% of atoms held and Al outermost. Its indices are those of the usual four-atom cell, whose a is √2 times that one. In rev-vdW-DF2 it had the lowest surface energy, by only 1 to 3%, of 8 endings of 5 low-index faces that aren't polar, each in its smallest cell, at chemical potentials midway between those of the film's equilibria with its two neighbouring solids. In rev-vdW-DF2's tests of this slab with Cl, CO and an adatom, a finer k-mesh than the energies' moved an energy of adsorption by up to 0.02 eV (1.3%), a wider cell (where the site was the same) by 0.02 eV (1.4%), and more held layers by 0.09 eV (6.0%), where the percentages are of those energies' mean size. The film is taken to be this form of the crystal, though it may grow in another, or be amorphous. The clean slab has no moment in rev-vdW-DF2, but r²SCAN+rVV10 has a magnetic state that is 5 meV an atom lower, which isn't used.", "method": "Plane-wave PAW DFT in our DFT code. rev-vdW-DF2 made the structures and vibrations, from starts that learned potentials proposed, and r²SCAN+rVV10, optB88-vdW and RPBE are single points on those structures. optB88-vdW is close kin to rev-vdW-DF2, so their agreement shows little, and RPBE has no dispersion, so it binds large fragments too weakly. A star marks what is adsorbed. Each fragment is alone in its cell on a clean face, where a film that grows is crowded and rough. Energies are electronic, with no zero-point energy unless they say so. The slab is Al48Ti36, with its lowest 48 atoms held, in a cell of 1.37 nm² by 27.5 Å, with a dipole correction. Its k-mesh is 2×2 shifted for structures and 3×3 for energies, which are extrapolated from a Gaussian smearing of 0.2 eV. Each energy had a search for lower electronic states. rev-vdW-DF2's also tested for a magnet, and the other methods have spin only where it found one. Wavenumbers are with the slab held still, so by the reduced mass the stretch of a bond to one of its atoms is too low, by up to about half where that atom is much the lighter. Reactants and products are each at their lowest found, and apart, from runs that aren't among those timed here. Atoms count as bonded within 1.22 times the sum of their covalent radii plus 0.1 Å, and hollows of different stacking aren't told apart.", "search": "The learned potential PET-MAD began 18 scans and 40 guesses with the bonds half made, and refined the lowest, which it also tried at 24 other places. Another learned potential climbed from 32 copies of the lowest tops. DFT tried 4 of the lowest paths, and a lower one may exist. Moves between sites and conformers are taken to be faster than the step. One calculator jumped between all these structures, which is the likely cause of any warning on its trajectory's energy.", "known_errors": ["Against 15 barriers of small molecules on Ru, Rh, Ir and NiAl, derived from measurements (three are those of functionals that match molecular beams, one of them RPBE), the mean absolute error was 0.41 eV (46% of the mean size) in rev-vdW-DF2, 0.50 (55%) in r²SCAN+rVV10, 0.35 (39%) in optB88-vdW and 0.16 (18%) in RPBE. On average rev-vdW-DF2 put the 7 from the gas 0.56 eV (77%) too low, the 5 splittings on the surface 0.29 eV (31%) too low and the 3 recombinations 0.28 eV (22%) too high. In rev-vdW-DF2, 29 differences between them of over 0.2 eV (0.87 on average) were 58% off, and 86% had the right sign. So rev-vdW-DF2 missed our pass mark (0.2 eV and 25%, with differences under 50% off and 85% right in sign). RPBE met it. Trends between faces are barely tested. No measured case had a halogen, a precursor or a large ligand, or was on Mo or a silicide.", "In all 26 whole reactions that were checked against tabulated enthalpies (of metal halides, carbonyls and RuO₄), all four methods put the way from the gaseous precursor to the film too far uphill, by a mean 1.6 to 1.9 eV a molecule (47% to 57% of the mean size). Their spread doesn't show this error, and how it's shared among the steps is unknown.", "A random 162 steps were searched again on PET-MAD alone, about three times as hard and from another seed. In rev-vdW-DF2 its top was over 0.1 eV lower (about 14% of a typical barrier) in 24, and that much higher in 11. Only 10 of the lower ones were converged saddles that lead to the products, and those were at most 0.5 eV lower.", "As a test of the program alone, VASP made r²SCAN+rVV10 single points on the same structures for 1099 steps of smaller fragments without spin. Its barriers differed from our DFT code's by a mean 0.004 eV (0.6% of their mean size), and by at most 0.03."], "outcome": "The top is a saddle that was converged on DFT's forces, with a negative curvature along its mode. DFT relaxations from its two sides gave the structures before and after it. Those could stop at 0.05 eV/Å, so either may be a shelf and no true minimum.", "top_above_the_reactants_eV": {"rev-vdW-DF2": 0.42, "r²SCAN+rVV10": 0.52, "optB88-vdW": 0.41, "RPBE": 0.31, "range": "0.21 eV, 51% of their mean size (0.11 eV without RPBE)"}, "reaction_energy_eV": {"rev-vdW-DF2": 0.31, "r²SCAN+rVV10": 0.37, "optB88-vdW": 0.33, "RPBE": 0.31, "range": "0.06 eV, 18% of their mean size (0.06 eV without RPBE)", "signs": "agree"}, "rates": {"about": "By transition-state theory, at kT/h over the highest in free energy of the top and the two sides, with no tunnelling, diffusion or count of equivalent paths. Where two fragments meet, a constant is per site, and is to be multiplied by both coverages. The adsorbate's atoms vibrate harmonically on a rigid slab, with imaginary modes and those under 50 cm⁻¹ raised to that, which understates the entropy of what is loosely bound.", "°C": [200, 300, 400], "forward": {"rev-vdW-DF2_zero_point_change_to_the_top_eV": -0.01, "rev-vdW-DF2_prefactor_over_the_top_at_300_°C_per_s": "1.1e+13", "log10_rate_constant_per_s": {"rev-vdW-DF2": [8.7, 9.5, 10.0], "r²SCAN+rVV10": [7.6, 8.6, 9.3], "optB88-vdW": [8.8, 9.5, 10.1], "RPBE": [9.8, 10.4, 10.8], "range": [2.2, 1.8, 1.5], "range_without_RPBE": [1.2, 0.9, 0.8]}}, "backward": {"rev-vdW-DF2_zero_point_change_to_the_top_eV": 0.0, "rev-vdW-DF2_prefactor_over_the_top_at_300_°C_per_s": "4.1e+12", "log10_rate_constant_per_s": {"rev-vdW-DF2": [11.5, 11.7, 11.8], "r²SCAN+rVV10": [11.1, 11.3, 11.5], "optB88-vdW": [11.7, 11.9, 12.0], "RPBE": [12.5, 12.6, 12.6], "range": [1.4, 1.3, 1.1], "range_without_RPBE": [0.6, 0.6, 0.5]}}}, "in_rev-vdW-DF2": {"apart": {"Al(C2H5)F*": "Al to 4 Al and 1 Ti; F to 1 Al", "Al(C2H5)*": "Al to 4 Al and 1 Ti", "F*": "F to 2 Al"}, "along_the_path": {"before": {"eV_against_the_top_on_the_structures_mesh": -0.4, "parting_Al1–F9_Å": 1.9, "bonded": "Al to 4 Al and 1 Ti; F to 1 Al"}, "top": {"eV_against_the_top_on_the_structures_mesh": 0.0, "parting_Al1–F9_Å": 3.68, "bonded": "Al to 2 Al and 2 Ti; F to 1 Al"}, "after": {"eV_against_the_top_on_the_structures_mesh": -0.11, "parting_Al1–F9_Å": 4.71, "bonded": "Al to 4 Al and 1 Ti; F to 1 Al"}}, "at_the_top": {"bonds_to_the_slab_Å": {"Al1–Al(s)": [2.59, 2.6], "Al1–Ti(s)": [2.81, 2.89], "F9–Al(s)": [1.7]}, "own_bonds_Å": {"Al1–C2": 1.98, "C2–H3": 1.1, "C2–H4": 1.1, "C2–C5": 1.54, "C5–H6": 1.1, "C5–H7": 1.1, "C5–H8": 1.1}, "bader_charge_e": "not given, as its basins were doubtful", "work_function_eV": {"clean": 4.29, "with_it": 4.56}, "d_band_centre_of_the_bonded_atoms_when_clean_eV": 1.13, "largest_move_of_a_slab_atom_Å": 0.32, "wavenumbers_cm-1": "45i 48 54 75 90 97 162 216 240 275 547 584 596 901 931 975 1156 1211 1362 1388 1442 1456 2922 2924 2962 2977 2997", "structure_Å": "Al1 0.00 0.00 1.21; C2 0.00 0.12 3.19; H3 0.48 -0.80 3.59; H4 -1.05 0.10 3.52; C5 0.70 1.38 3.72; H6 0.67 1.43 4.82; H7 1.77 1.41 3.42; H8 0.22 2.29 3.33; F9 -2.10 2.92 2.01; Ti(s) 0.03 -1.26 -1.30; Ti(s) -0.07 1.49 -1.26; Al(s) 2.28 0.14 -0.03; Al(s) -2.26 0.08 -0.05; Al(s) -2.09 2.91 0.31"}}, "run_times": ["a search for a fragment's poses with the learned potential PET-MAD (93 atoms): 675 s on 16 vCPUs (Intel Xeon).", "a search for a step's saddles with the learned potential PET-MAD (93 atoms): 901 s on 16 vCPUs (AMD EPYC).", "rev-vdW-DF2 search for a saddle and its ends in our DFT code, with the learned potential PET-MAD choosing the steps, 2 runs (93 atoms): 714 to 770 s each on 16 vCPUs (AMD EPYC, Intel Xeon).", "rev-vdW-DF2 relaxation of a slab in our DFT code (84 atoms): 24 s on 16 vCPUs (AMD EPYC).", "rev-vdW-DF2 single point on a slab in our DFT code, with a search for lower electronic states, 3 runs (84 to 93 atoms): 22 to 818 s each on 16 vCPUs (AMD EPYC, Intel Xeon).", "r²SCAN+rVV10 single point on a slab in our DFT code, with a search for lower electronic states, 2 runs (84 to 93 atoms): 122 to 243 s each on 16 vCPUs (AMD EPYC, Intel Xeon).", "optB88-vdW single point on a slab in our DFT code, with a search for lower electronic states, 2 runs (84 to 93 atoms): 37 to 50 s each on 16 vCPUs (AMD EPYC).", "RPBE single point on a slab in our DFT code, with a search for lower electronic states, 2 runs (84 to 93 atoms): 27 to 54 s each on 16 vCPUs (AMD EPYC).", "searches for saddles and their ends with a learned potential, and not DFT (93 atoms): 30 s on one shared H100.", "rev-vdW-DF2 force constants of an adsorbate by finite differences in our DFT code, 2 runs (93 atoms): 517 to 922 s each on 16 vCPUs (AMD EPYC, Intel Xeon)."]}